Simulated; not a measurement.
{"series": "A metal's adatom takes a ligand from the terrace and desorbs (the metal and its face: Co on Co(0001); the atoms of that element that it already has: 1; its other ligands, which are O atoms: 0; the atoms of that element on the cell's terrace: 1)", "what_changes": "the element that it takes", "about": "These values are gathered from the members' own records, and the series may have further members that aren't given here. A pair of members is compared in the methods that have both. The methods disagree on it if two put it in opposite orders, each by more than any stated margin, and it's otherwise too close to tell if one is within that margin. Signs are counted likewise. A percentage is null where the mean size is within the margin. Agreement between methods doesn't show that they're right.", "quantities": [{"quantity": "the barrier to the ligand's uptake, from the lowest earlier minimum, in eV", "methods_and_checks": ["Plane-wave PAW DFT on slabs in the DFT code, with no zero-point terms. A learned potential proposed the structures, r²SCAN+rVV10 converged them, and any other method is a single point on those. This sort of step hasn't been checked against measurements. In a related check of 14 measured bonds of H, O, Cl and I atoms to metals, r²SCAN+rVV10 overbound by a mean 12% (28% in the four with a halogen), where RPBE erred by 5%. The methods' agreement is therefore also counted without them. Each member's path starts from just one arrangement. So a difference of several tenths of an eV, or as much as a barrier itself, may only reflect the side from which the ligand comes, or a missed path."], "members": [{"member": "F", "note": "Its own record lists a doubt. It counts from a form of the surface 0.19 eV below the prepared one. Its path ends 0.17 eV above the lowest adsorbed product found.", "r²SCAN+rVV10": 0.48, "rev-vdW-DF2": 0.4, "RPBE": 0.4}, {"member": "Cl", "note": "Its own record lists a doubt. The barrier counts from before a move of 2.0 Å to the path's start, whose own saddle wasn't located. ", "r²SCAN+rVV10": 0.32, "rev-vdW-DF2": 0.38, "RPBE": 0.55}, {"member": "Br", "note": "Its own record lists a doubt. Its saddle is very loose, or another motion's. The barrier's saddle is that of the approach across the terrace, with the new bond's atoms still 3.5 Å apart. The barrier counts from before a move of 1.5 Å to the path's start, whose own saddle wasn't located. ", "r²SCAN+rVV10": 0.17, "rev-vdW-DF2": 0.08, "RPBE": 0.15}, {"member": "I", "note": "Its own record lists a doubt.", "r²SCAN+rVV10": 0.07, "rev-vdW-DF2": 0.08, "RPBE": 0.06}], "agreement": {"margin": 0.03, "rev-vdW-DF2 against r²SCAN+rVV10": {"on_each_member's_sign": {"agree": 4, "disagree": 0}, "on_each_pair's_order": {"agree": 4, "disagree": 0, "too_close_to_tell": 2}, "mean_difference": -0.025, "mean_absolute_difference_as_percent_of_the_mean_size": 23.1, "mean_absolute_difference_in_changes_between_members_as_percent_of_their_mean_size": 39.1}, "RPBE against r²SCAN+rVV10": {"on_each_member's_sign": {"agree": 4, "disagree": 0}, "on_each_pair's_order": {"agree": 5, "disagree": 1}, "mean_difference": 0.03, "mean_absolute_difference_as_percent_of_the_mean_size": 32.7, "mean_absolute_difference_in_changes_between_members_as_percent_of_their_mean_size": 68.1}}}, {"quantity": "the reaction energy of the ligand's uptake, to the lowest adsorbed product found, in eV", "methods_and_checks": ["Plane-wave PAW DFT on slabs in the DFT code, with no zero-point terms. A learned potential proposed the structures, r²SCAN+rVV10 converged them, and any other method is a single point on those. This sort of step hasn't been checked against measurements. In a related check of 14 measured bonds of H, O, Cl and I atoms to metals, r²SCAN+rVV10 overbound by a mean 12% (28% in the four with a halogen), where RPBE erred by 5%. The methods' agreement is therefore also counted without them."], "members": [{"member": "F", "note": "Its own record lists a doubt. It counts from a form of the surface 0.19 eV below the prepared one.", "r²SCAN+rVV10": 0.29, "rev-vdW-DF2": -0.04, "RPBE": 0.09}, {"member": "Cl", "note": "Its own record lists a doubt.", "r²SCAN+rVV10": 0.1, "rev-vdW-DF2": 0.07}, {"member": "Br", "note": "Its own record lists a doubt.", "r²SCAN+rVV10": 0.01, "rev-vdW-DF2": 0.05}, {"member": "I", "note": "Its own record lists a doubt.", "r²SCAN+rVV10": -0.07, "rev-vdW-DF2": -0.12, "RPBE": -0.12}]}, {"quantity": "the desorption energy of the lowest adsorbed product found, in eV", "methods_and_checks": ["Plane-wave PAW DFT on slabs in the DFT code, with no zero-point terms. A learned potential proposed the structures, r²SCAN+rVV10 converged them, and any other method is a single point on those. This sort of step hasn't been checked against measurements. In a related check of 14 measured bonds of H, O, Cl and I atoms to metals, r²SCAN+rVV10 overbound by a mean 12% (28% in the four with a halogen), where RPBE erred by 5%. The methods' agreement is therefore also counted without them."], "members": [{"member": "F", "note": "Its own record lists a doubt.", "r²SCAN+rVV10": 2.69, "rev-vdW-DF2": 2.68, "RPBE": 1.68}, {"member": "Cl", "note": "Its own record lists a doubt.", "r²SCAN+rVV10": 3.18, "rev-vdW-DF2": 3.23, "RPBE": 1.91}, {"member": "Br", "note": "Its own record lists a doubt.", "r²SCAN+rVV10": 3.47, "rev-vdW-DF2": 3.34, "RPBE": 1.86}, {"member": "I", "note": "Its own record lists a doubt.", "r²SCAN+rVV10": 4.14, "rev-vdW-DF2": 4.15, "RPBE": 2.51}], "agreement": {"margin": 0.03, "all methods but RPBE": {"on_each_member's_sign": {"agree": 4, "disagree": 0}, "on_each_pair's_order": {"agree": 6, "disagree": 0}}, "all methods": {"on_each_member's_sign": {"agree": 4, "disagree": 0}, "on_each_pair's_order": {"agree": 5, "disagree": 1}}, "rev-vdW-DF2 against r²SCAN+rVV10": {"on_each_member's_sign": {"agree": 4, "disagree": 0}, "on_each_pair's_order": {"agree": 6, "disagree": 0}, "mean_difference": -0.02, "mean_absolute_difference_as_percent_of_the_mean_size": 1.5, "mean_absolute_difference_in_changes_between_members_as_percent_of_their_mean_size": 12.1}, "RPBE against r²SCAN+rVV10": {"on_each_member's_sign": {"agree": 4, "disagree": 0}, "on_each_pair's_order": {"agree": 5, "disagree": 1}, "mean_difference": -1.38, "mean_absolute_difference_as_percent_of_the_mean_size": 40.9, "mean_absolute_difference_in_changes_between_members_as_percent_of_their_mean_size": 47.4}}}, {"quantity": "the reaction energy, to the product in the gas, in eV", "methods_and_checks": ["Plane-wave PAW DFT on slabs in the DFT code, with no zero-point terms. A learned potential proposed the structures, r²SCAN+rVV10 converged them, and any other method is a single point on those. This sort of step hasn't been checked against measurements. In a related check of 14 measured bonds of H, O, Cl and I atoms to metals, r²SCAN+rVV10 overbound by a mean 12% (28% in the four with a halogen), where RPBE erred by 5%. The methods' agreement is therefore also counted without them."], "members": [{"member": "F", "note": "Its own record lists a doubt. It counts from a form of the surface 0.19 eV below the prepared one.", "r²SCAN+rVV10": 2.98, "rev-vdW-DF2": 2.64, "RPBE": 1.78}, {"member": "Cl", "note": "Its own record lists a doubt.", "r²SCAN+rVV10": 3.28, "rev-vdW-DF2": 3.3, "RPBE": 2.14}, {"member": "Br", "note": "Its own record lists a doubt.", "r²SCAN+rVV10": 3.49, "rev-vdW-DF2": 3.39, "RPBE": 2.0}, {"member": "I", "note": "Its own record lists a doubt.", "r²SCAN+rVV10": 4.07, "rev-vdW-DF2": 4.03, "RPBE": 2.39}], "agreement": {"margin": 0.03, "all methods but RPBE": {"on_each_member's_sign": {"agree": 4, "disagree": 0}, "on_each_pair's_order": {"agree": 6, "disagree": 0}}, "all methods": {"on_each_member's_sign": {"agree": 4, "disagree": 0}, "on_each_pair's_order": {"agree": 5, "disagree": 1}}, "rev-vdW-DF2 against r²SCAN+rVV10": {"on_each_member's_sign": {"agree": 4, "disagree": 0}, "on_each_pair's_order": {"agree": 6, "disagree": 0}, "mean_difference": -0.115, "mean_absolute_difference_as_percent_of_the_mean_size": 3.6, "mean_absolute_difference_in_changes_between_members_as_percent_of_their_mean_size": 32.8}, "RPBE against r²SCAN+rVV10": {"on_each_member's_sign": {"agree": 4, "disagree": 0}, "on_each_pair's_order": {"agree": 5, "disagree": 1}, "mean_difference": -1.38, "mean_absolute_difference_as_percent_of_the_mean_size": 39.9, "mean_absolute_difference_in_changes_between_members_as_percent_of_their_mean_size": 54.9}}}]}